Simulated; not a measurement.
{"formula": "TlAgCeCl6", "space_group": "P-31c", "property": "Bader charges", "method": {"name": "r²SCAN+rVV10, with Bader's analysis of the density", "program": "our DFT code", "known_error": "In our tests on over 100 crystals, our DFT code's and VASP's mean charges of an element differed by 0.01 e in the median, and by about 0.3 e at most, in perchlorates, where our DFT code's match a calculation with all the electrons."}, "notes": ["A Bader charge is not an oxidation state: in a salt it's usually smaller, and in an alloy it also counts how the atoms share the space.", "Our own script averages the atoms' charges, and gives any maximum of the density on a bond between two like atoms of a non-metal or metalloid to those atoms.", "The values leave out spin–orbit coupling.", "The remaining notes are on the crystal's structure and ground state.", "r²SCAN+rVV10 puts Cu's and Ag's filled d levels too high, so such a compound's gap is typically 1 to 2 eV too narrow, and can close.", "With spin–orbit coupling a gap in r²SCAN+rVV10 is usually too narrow, so it needn't be nearer the real one than the gap without."], "structure": {"cell": {"a": 6.851, "c": 13.601}, "sites": [["Tl", "2b", 0, 0, 0], ["Ag", "2c", "1/3", "2/3", 0.25], ["Ce", "2d", "2/3", "1/3", 0.25], ["Cl", "12i", 0.0086, 0.3688, 0.6358]], "relaxed_in": "r²SCAN+rVV10", "starting_structure": "a calculated one from the Alexandria database"}, "values": {"mean_charges_e": {"Tl": 0.81, "Ag": 0.66, "Ce": 2.21, "Cl": -0.61}, "mean_basin_volumes_Å3": {"Tl": 31.7, "Ag": 19.0, "Ce": 17.8, "Cl": 33.3}}, "ground_state": {"method": "r²SCAN+rVV10", "program": "our DFT code", "energy_above_hull_meV_per_atom": 47, "magnetic_order": "none"}, "notes_on_the_results": {"notes": ["The basins leave out 3% of the cell, where the density is under 0.001 electrons per bohr³."]}, "run_times": {"this_property": ["Our DFT code, r²SCAN+rVV10 single point with Bader charges (18 atoms, 75 k-points): 71 s on 4 vCPUs (Intel Xeon)."]}}